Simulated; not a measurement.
{"formula": "MgO", "crystal": "MgO", "space_group": "Fm-3m", "property": "how much a point defect lowers the lattice thermal conductivity", "of": {"defect": "Sb on Mg's site", "site": "4a (0, 0, 0)", "charge": -1, "unpaired_electrons": 0, "guest's_distance_from_that_site_in_r²SCAN_Å": 0.4, "masses_amu": {"Sb": 121.8, "Mg": 24.3}, "1e20_per_cm3_as_percent_of_the_atoms": 0.092}, "series": ["Defects on Mg's site in MgO, at a charge of −1, as scatterers of heat", "Sb on Mg's site in MgO, at each charge, as a scatterer of heat", "Sb on Mg's site in different crystals, at a charge of −1, as a scatterer of heat"], "method": {"programs": "VASP 6.6.1 for the forces, phono3py 4.13 for three-phonon scattering and the Boltzmann equation, FourPhonon 1.3 for four-phonon scattering, and our own scripts for the sum over the three lowest branches, isotope scattering (by Tamura's formula), relaxations, force constants and T-matrix", "steps": ["The defect's spin and starting structure were taken from a separate search of ours in VASP, among several structures. By that search's energies in r²SCAN, set against HSE06's band edges, this is its stable charge for Fermi levels from 6.16 to 6.54 eV above the valence-band top, in a gap of 6.54 eV.", "It was relaxed in r²SCAN in supercells of 64 and 216 sites, and from r²SCAN's structure in HSE06 and in PBEsol in 64, each at that method's own lattice constants, in a uniform background charge. Since one k-point can distort a defect in the small supercell, r²SCAN relaxed it there with 4 symmetric ones, and the force that one alone then leaves was taken out of the other two methods' relaxations. Its distances and stretching constants are given for the large supercell in r²SCAN, and for the small one in the other two.", "In each of those, force constants were calculated for the guest and its first neighbours, and for any far-moved or spin-bearing atoms and their neighbours, by moves of ±0.02 Å, with symmetry used for equivalent atoms. In r²SCAN's small supercell that was done for the nearest 22 atoms, out to about the second neighbours, and every method takes the outer ones' part from there. HSE06 and PBEsol take the change from the small supercell to the large one from r²SCAN. Further out, to about 8 Å, the change in the force constants comes from the defect's strain and the pure crystal's third-order constants.", "Each phonon's rate of scattering is the T-matrix's, which holds to all orders for one defect in an endless crystal (after Mingo and others, 2010). It's averaged over the defect's orientations, multiplied by the concentration, and added to the phonon's other rates. A rate that is given for a frequency is a weighted mean over the phonons within about 12% of it, each scaled to it as the fourth power (or within about 20% and as the square, for the pure crystal's). So near a sharp resonance it can be far from the rate at that very frequency. Mass and bonds interfere, so their separate parts don't add up to the whole. A resonance here is a frequency at which one scattering channel's phase shift rises through an odd multiple of π/2, where that channel scatters as strongly as it can. It may be sharp or very broad, and is counted only if the shift goes on by at least 0.1π before it falls back. The shifts are found with the crystal's spectrum smoothed over about 0.2% of its highest frequency, so a resonance that needs a sharper feature of that spectrum, such as a flat band's edge, isn't counted. In 200 tests on coarser grids of frequencies and wavevectors, 96% gave the same result within 3%. In the others the lowest resonance moved by up to 60%, or was found on only one grid.", "The pure crystal was relaxed in each method, at 0 K and with no thermal expansion. HSE06's was relaxed in r²SCAN with the hybrid's change in the forces and stress added, as found in a supercell of 64 atoms.", "Its harmonic force constants come from moving each atom by ±0.02 Å, in r²SCAN in a supercell of 216 atoms. HSE06's and PBEsol's are those, plus the method's own difference from r²SCAN in 64 atoms. Each supercell has one k-point, away from Γ, and a cutoff of 420 eV. The dipoles' long-range part has VASP's Born charges in PBEsol, and the electronic permittivity in r²SCAN from our DFT code. It's multiplied by 1.01 in HSE06 and 0.92 in PBEsol, as fitted to their distant force constants.", "Its third- and fourth-order constants were fitted to the forces in small, randomly shaken supercells, in r²SCAN and in PBEsol. HSE06 has no fit of its own. It takes r²SCAN's, with the third order multiplied by 0.98, the ratio of the two methods' cubic forces in one shaken supercell.", "The conductivity is the lattice's alone, with three-phonon, four-phonon and natural isotope scattering, and is a mean over directions unless one is named. Relaxation times were summed over a mesh of 29,791 wavevectors, except in the three lowest branches, which our own script summed over 6,000 distinct ones that crowd towards Γ. There the three- and four-phonon rates are interpolated, with the three-phonon ones near Γ calculated on meshes two and four times as fine. For longer waves than were calculated, both are taken to fall as the square of the frequency. What the full solution of the Boltzmann equation adds to the relaxation times' result was taken from a mesh of 9,261 wavevectors, and the tunnelling between branches was added."], "known_error": "This method missed our pass mark against measurements at 300 K. For 11 impurities that give few free carriers, r²SCAN's added thermal resistivity is typically off by a factor of 1.6, either way, where the mark was 1.5. The worst three are off by 2.5 to 3, and the conductivity itself typically by 22%. Of 21 pairs of their samples that differ clearly, 15 are in the right order. A twelfth impurity gave no result. No oxide is in that check. It's much worse for dopants that give free carriers. For five in Si, 3C-SiC and GaN, the measured added resistivity is typically four times r²SCAN's, and can be far more, probably because the carriers' own scattering is left out. So these values aren't those of a crystal with that many free carriers. The change in the force constants is cut off beyond the nearest atoms, in every method alike. Against r²SCAN's own forces for a frozen sound wave, on ten dopants, that put the bonds' part of the scattering off by about 10% in the middle of the acoustic band, and by a typical factor of 1.5 (2.7 at worst) at the lowest frequencies tested, either way. Against published calculations of 12 defects, r²SCAN's added resistivity is within 40% for nine. For three shallow dopants it's about two to four times smaller than theirs, which we haven't explained."}, "results": {"r²SCAN": {"mean_conductivity_at_300_K_without_free_carriers_W_per_m_K": {"pure": 50.4, "1e17 per cm³": 50.1, "1e18 per cm³": 48.7, "1e19 per cm³": 42.0, "1e20 per cm³": 23.2, "1e21 per cm³": 6.34}, "defects_per_cm3_that_lower_it_by": {"a tenth": 4.6e+18, "half": 8.2e+19}, "with_1e20_defects_per_cm3": {"fall_at_300_K_percent": 54, "added_thermal_resistivity_at_300_K_m_K_per_kW": 23, "conductivity_at_300_K_with_part_of_the_scattering_W_per_m_K": {"the change of mass alone": 40.6, "the change of the bonds alone": 23.8}, "other_conductivities_W_per_m_K": {"at 200 K": {"pure": 81.8, "with_defects": 26.5}, "at 400 K": {"pure": 36.0, "with_defects": 19.8}, "at 600 K": {"pure": 22.3, "with_defects": 14.6}, "with boundaries that limit free paths to 20 nm, at 300 K": {"pure": 19.7, "with_defects": 13.4}, "with boundaries that limit free paths to 100 nm, at 300 K": {"pure": 32.9, "with_defects": 18.0}, "with boundaries that limit free paths to 1000 nm, at 300 K": {"pure": 44.2, "with_defects": 20.6}}, "below_which_half_of_the_heat_is_carried_by_relaxation_times_at_300_K": {"frequency_THz": {"pure": 6.9}, "free_path_nm": {"pure": 33}}, "mean_scattering_rates_of_phonons_at_300_K_per_ns": {"2 THz": {"by_the_defects": 640, "by_their_mass_alone": 2.4, "by_their_bonds_alone": 120, "in_the_pure_crystal": 55}, "3 THz": {"by_the_defects": 630, "by_their_mass_alone": 32, "by_their_bonds_alone": 710, "in_the_pure_crystal": 140}, "4 THz": {"by_the_defects": 440, "by_their_mass_alone": 400, "by_their_bonds_alone": 490, "in_the_pure_crystal": 300}, "6 THz": {"by_the_defects": 370, "by_their_mass_alone": 68, "by_their_bonds_alone": 340, "in_the_pure_crystal": 330}, "8 THz": {"by_the_defects": 250, "by_their_mass_alone": 29, "by_their_bonds_alone": 250, "in_the_pure_crystal": 370}, "12 THz": {"by_the_defects": 280, "by_their_mass_alone": 21, "by_their_bonds_alone": 280, "in_the_pure_crystal": 540}}}, "lowest_resonance": {"frequency_THz": 2.1}, "the_guest's_neighbours": [{"to": "3 O", "distance_Å": 2.21, "stretching_constant_eV_per_Å2": 5.7}, {"to": "3 O", "distance_Å": 2.6, "stretching_constant_eV_per_Å2": 2.1}], "Mg's_neighbours_in_the_pure_crystal": [{"to": "6 O", "distance_Å": 2.1, "stretching_constant_eV_per_Å2": 1.4}], "principal_stiffnesses_against_moving_that_atom_alone_eV_per_Å2": {"Sb": [13.9, 17.6, 17.6], "Mg in the pure crystal": [12.3, 12.3, 12.3]}}, "HSE06": {"mean_conductivity_at_300_K_without_free_carriers_W_per_m_K": {"pure": 51.2, "1e17 per cm³": 51.0, "1e18 per cm³": 49.3, "1e19 per cm³": 42.0, "1e20 per cm³": 22.6, "1e21 per cm³": 5.94}, "defects_per_cm3_that_lower_it_by": {"a tenth": 4e+18, "half": 7.4e+19}, "with_1e20_defects_per_cm3": {"fall_at_300_K_percent": 56, "added_thermal_resistivity_at_300_K_m_K_per_kW": 25, "conductivity_at_300_K_with_part_of_the_scattering_W_per_m_K": {"the change of mass alone": 41.1, "the change of the bonds alone": 23.3}, "other_conductivities_W_per_m_K": {"at 200 K": {"pure": 83.3, "with_defects": 25.3}, "at 400 K": {"pure": 36.7, "with_defects": 19.4}, "at 600 K": {"pure": 22.6, "with_defects": 14.4}, "with boundaries that limit free paths to 20 nm, at 300 K": {"pure": 19.8, "with_defects": 13.4}, "with boundaries that limit free paths to 100 nm, at 300 K": {"pure": 33.2, "with_defects": 17.9}, "with boundaries that limit free paths to 1000 nm, at 300 K": {"pure": 44.8, "with_defects": 20.2}}, "below_which_half_of_the_heat_is_carried_by_relaxation_times_at_300_K": {"frequency_THz": {"pure": 6.8}, "free_path_nm": {"pure": 34}}, "mean_scattering_rates_of_phonons_at_300_K_per_ns": {"2 THz": {"by_the_defects": 750, "by_their_mass_alone": 2.5, "by_their_bonds_alone": 470, "in_the_pure_crystal": 53}, "3 THz": {"by_the_defects": 720, "by_their_mass_alone": 33, "by_their_bonds_alone": 500, "in_the_pure_crystal": 130}, "4 THz": {"by_the_defects": 450, "by_their_mass_alone": 400, "by_their_bonds_alone": 450, "in_the_pure_crystal": 290}, "6 THz": {"by_the_defects": 360, "by_their_mass_alone": 68, "by_their_bonds_alone": 330, "in_the_pure_crystal": 330}, "8 THz": {"by_the_defects": 260, "by_their_mass_alone": 29, "by_their_bonds_alone": 260, "in_the_pure_crystal": 370}, "12 THz": {"by_the_defects": 290, "by_their_mass_alone": 21, "by_their_bonds_alone": 290, "in_the_pure_crystal": 540}}}, "lowest_resonance": {"frequency_THz": 1.8}, "the_guest's_neighbours": [{"to": "3 O"}, {"to": "3 O", "distance_Å": 2.57, "stretching_constant_eV_per_Å2": 1.9}], "Mg's_neighbours_in_the_pure_crystal": [{"to": "6 O", "distance_Å": 2.1, "stretching_constant_eV_per_Å2": 1.3}], "principal_stiffnesses_against_moving_that_atom_alone_eV_per_Å2": {"Sb": [14.2, 17.4, 17.4], "Mg in the pure crystal": [12.3, 12.3, 12.3]}}, "PBEsol": {"mean_conductivity_at_300_K_without_free_carriers_W_per_m_K": {"pure": 50.5, "1e17 per cm³": 50.3, "1e18 per cm³": 48.8, "1e19 per cm³": 42.2, "1e20 per cm³": 23.0, "1e21 per cm³": 6.09}, "defects_per_cm3_that_lower_it_by": {"a tenth": 4.6e+18, "half": 8e+19}, "with_1e20_defects_per_cm3": {"fall_at_300_K_percent": 54, "added_thermal_resistivity_at_300_K_m_K_per_kW": 24, "conductivity_at_300_K_with_part_of_the_scattering_W_per_m_K": {"the change of mass alone": 40.6, "the change of the bonds alone": 23.6}, "other_conductivities_W_per_m_K": {"at 200 K": {"pure": 81.1, "with_defects": 25.9}, "at 400 K": {"pure": 36.2, "with_defects": 19.7}, "at 600 K": {"pure": 22.3, "with_defects": 14.5}, "with boundaries that limit free paths to 20 nm, at 300 K": {"pure": 20.0, "with_defects": 13.5}, "with boundaries that limit free paths to 100 nm, at 300 K": {"pure": 33.5, "with_defects": 18.1}, "with boundaries that limit free paths to 1000 nm, at 300 K": {"pure": 44.8, "with_defects": 20.7}}, "below_which_half_of_the_heat_is_carried_by_relaxation_times_at_300_K": {"frequency_THz": {"pure": 6.9}, "free_path_nm": {"pure": 30}}, "mean_scattering_rates_of_phonons_at_300_K_per_ns": {"2 THz": {"by_the_defects": 780, "by_their_mass_alone": 2.7, "by_their_bonds_alone": 190, "in_the_pure_crystal": 55}, "3 THz": {"by_the_defects": 400, "by_their_mass_alone": 39, "by_their_bonds_alone": 560, "in_the_pure_crystal": 150}, "4 THz": {"by_the_defects": 410, "by_their_mass_alone": 400, "by_their_bonds_alone": 520, "in_the_pure_crystal": 290}, "6 THz": {"by_the_defects": 340, "by_their_mass_alone": 62, "by_their_bonds_alone": 310, "in_the_pure_crystal": 310}, "8 THz": {"by_the_defects": 240, "by_their_mass_alone": 26, "by_their_bonds_alone": 230, "in_the_pure_crystal": 350}, "12 THz": {"by_the_defects": 280, "by_their_mass_alone": 20, "by_their_bonds_alone": 280, "in_the_pure_crystal": 550}}}, "lowest_resonance": {"frequency_THz": 2.1}, "the_guest's_neighbours": [{"to": "3 O", "stretching_constant_eV_per_Å2": 6.0}, {"to": "3 O", "distance_Å": 2.53, "stretching_constant_eV_per_Å2": 2.1}], "Mg's_neighbours_in_the_pure_crystal": [{"to": "6 O", "distance_Å": 2.1, "stretching_constant_eV_per_Å2": 1.3}], "principal_stiffnesses_against_moving_that_atom_alone_eV_per_Å2": {"Sb": [11.4, 16.3, 16.3], "Mg in the pure crystal": [11.8, 11.8, 11.8]}}}, "structure": {"host": {"cell_in_Å": {"r²SCAN": {"a": 4.193}, "HSE06": {"a": 4.197}, "PBEsol": {"a": 4.208}}, "sites_in_r²SCAN": [["Mg", "4a", 0.0, 0.0, 0.0], ["O", "4b", 0.5, 0.5, 0.5]], "starting_structure": "a measured one from the Crystallography Open Database"}, "the_guest's_place_in_r²SCAN_as_fractions_of_the_cell": [0.056, 0.056, 0.055], "nearby_atoms_in_r²SCAN_in_Å_from_the_guest_with_x_along_a_and_y_in_the_plane_of_a_and_b": [["Sb", 0.0, 0.0, 0.0], ["O", -0.43, -0.43, 2.13], ["O", -0.43, 2.13, -0.43], ["O", 2.13, -0.43, -0.43], ["O", -2.59, -0.19, -0.19], ["O", -0.19, -2.59, -0.19], ["O", -0.19, -0.19, -2.58], ["Mg", 1.91, 1.91, -0.19], ["Mg", 1.91, -0.2, 1.92], ["Mg", -0.2, 1.91, 1.92], ["Mg", -0.25, 1.88, -2.41], ["Mg", 1.89, -0.26, -2.41], ["Mg", -2.42, 1.88, -0.25], ["Mg", -2.41, -0.25, 1.89], ["Mg", -0.25, -2.42, 1.89], ["Mg", 1.88, -2.42, -0.25], ["Mg", -2.29, -2.29, -0.21], ["Mg", -2.29, -0.22, -2.28], ["Mg", -0.22, -2.29, -2.28]]}, "notes": {"on all the methods": ["These values are for this defect alone, spread at random, with no clusters or precipitates. The higher concentrations may be far more than the crystal can dissolve.", "A charged defect comes with free carriers or with other defects that balance its charge, and their own scattering is left out, as is any heat that carriers conduct. For a shallow dopant, the free carriers can scatter more than the dopant does.", "The charge's pull on the ions is included only within the supercell. In 16 tests in r²SCAN, carrying it on to 11 Å by Coulomb's law typically raised the added resistivity by about 10% (from −4 to +21%), so it's probably a little low here, unless other charges screen that pull. The rates at the lowest frequencies typically rose by half, and at most nearly threefold, while some others fell. In 56 more tests it moved the lowest resonance by over 10% in about a tenth, and at most by a factor of two.", "Spin–orbit coupling is left out.", "In r²SCAN, the added resistivity at 1e20 per cm³ changes by 0.71% without the finest mesh of wavevectors, by relaxation times, and by 1% if the second neighbours' own force constants come from the strain alone.", "The pure crystal's own force constants and scattering rates were calculated once beforehand, in 138 core-hours, which the runs below leave out.", "VASP prints its BRMIX warning once in a charged cell's first, rough run, since that starts from neutral atoms' density. That one is harmless."], "on PBEsol": ["Left free, it lost some of the symmetry of r²SCAN's structure in the small supercell, but gained only 1 meV by that. The single k-point lacks that symmetry too and is the likely cause, so it was relaxed again with the symmetry held, and that is the structure used."]}, "run_times": ["r²SCAN relaxation in VASP, 4 runs (64 to 216 atoms): 160 to 1,567 s each on 32 vCPUs (AMD EPYC, Intel Xeon).", "r²SCAN relaxation in VASP (64 atoms): 55 s on 16 vCPUs (AMD EPYC).", "r²SCAN force constants in VASP (64 atoms): 1,121 s on 16 vCPUs (AMD EPYC).", "the change in the force constants, and the supercell's stability, 4 runs: 1 to 2 s each on 4 vCPUs (AMD EPYC, Intel Xeon).", "r²SCAN force constants in VASP, 3 runs (216 atoms): 2,045 to 2,802 s each on 32 vCPUs (AMD EPYC).", "the T-matrix, and the Boltzmann equation in phono3py, 3 runs: 335 to 374 s each on 16 vCPUs (Intel Xeon).", "the scattering's phase shifts, for any resonances, 3 runs: 78 to 86 s each on 16 vCPUs (Intel Xeon).", "HSE06 relaxation in VASP (64 atoms): 324 s on 16 vCPUs (AMD EPYC).", "HSE06 force constants in VASP (64 atoms): 2,576 s on 16 vCPUs (AMD EPYC).", "PBEsol relaxation in VASP, 2 runs (64 atoms): 72 to 115 s each on 16 vCPUs (AMD EPYC).", "PBEsol force constants in VASP (64 atoms): 564 s on 16 vCPUs (AMD EPYC)."]}